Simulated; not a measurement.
{"material": "amorphous C₅₄B₂₆Si₁₁N₉ at 2.165 g/cm³", "nominal_atomic_percent": {"B": 26.0, "C": 54.0, "N": 9.0, "Si": 11.0}, "how_its_cells_were_made": "Learned potentials (NEPs) cooled 6 melts of about 100 atoms (starting temperature 3800 to 4200 K) at 8.4 to 35 K/ps, at the stated density. Of several coolings of each, the amorphous one of lowest energy was annealed by the learned potential PET-MAD. The amorphous ones were 5 from NEP89. VASP, in r²SCAN+rVV10 without spin, then relaxed each glass's atoms at 0 K. Springs hindered gas molecules from forming while it was hot. The density is an input. So fast a quench leaves far more dangling bonds than a real film has, and the composition may really crystallise or unmix.", "remarks": ["Some of these results are doubtful; see the notes after them."], "cell": "Number 3 of 5. One cell's values scatter about the glass's.", "atoms_in_the_cell": {"B": 27, "C": 55, "N": 9, "Si": 11}, "structure": {"method": "A learned potential's quench, last relaxed in r²SCAN+rVV10 by our DFT code.", "cubic_cell_side_angstrom": 10.21, "positions_angstrom": {"B": [[1.17, 4.96, 3.47], [3.22, 10.12, 3.79], [0.8, 0.91, 6.26], [7.96, 4.68, 2.77], [9.1, 5.37, 7.78], [1.65, 2.7, 0.06], [2.82, 5.11, 6.39], [3.18, 6.9, 2.13], [3.26, 6.48, 8.3], [7.58, 1.83, 3.55], [6.53, 8.31, 7.01], [5.58, 2.1, 7.68], [1.41, 2.47, 7.96], [9.14, 7.85, 6.19], [6.87, 4.33, 4.26], [9.79, 9.81, 8.59], [5.29, 5.58, 2.84], [2.93, 2.2, 2.28], [0.44, 6.45, 6.31], [5.57, 3.05, 0.59], [1.29, 9.0, 5.08], [6.98, 6.8, 1.91], [2.88, 8.92, 0.17], [9.62, 6.44, 1.93], [8.11, 5.33, 6.17], [2.44, 7.05, 0.53], [3.67, 8.73, 8.88]], "C": [[1.28, 1.22, 9.96], [1.51, 9.26, 0.77], [5.15, 8.38, 9.21], [7.26, 1.38, 0.96], [2.9, 7.94, 7.72], [8.86, 3.89, 3.77], [8.22, 5.98, 2.16], [5.76, 3.08, 2.13], [5.92, 3.46, 7.04], [7.28, 7.53, 9.58], [3.49, 4.89, 4.99], [7.9, 0.9, 6.89], [6.54, 1.61, 8.83], [8.8, 4.12, 6.9], [3.82, 7.87, 1.02], [0.95, 8.03, 1.25], [8.19, 10.12, 5.95], [6.4, 1.91, 10.18], [2.22, 0.99, 3.15], [3.72, 5.46, 2.53], [7.63, 0.84, 8.37], [5.19, 7.9, 0.34], [10.2, 4.17, 4.19], [9.84, 0.82, 2.72], [0.76, 6.01, 2.48], [5.2, 1.11, 2.73], [2.56, 5.94, 9.68], [6.39, 8.1, 8.57], [4.13, 0.08, 6.77], [1.38, 1.07, 8.61], [9.72, 0.59, 1.35], [1.34, 5.29, 6.81], [7.72, 3.04, 4.57], [4.57, 1.12, 7.22], [0.5, 7.95, 5.9], [0.82, 0.11, 7.65], [4.05, 5.43, 7.45], [9.14, 0.24, 4.82], [7.83, 8.66, 6.08], [9.04, 6.42, 6.62], [8.5, 0.75, 0.52], [2.86, 4.99, 3.75], [8.73, 0.83, 3.67], [5.91, 7.07, 3.13], [6.51, 7.34, 0.57], [8.62, 0.43, 9.3], [1.67, 7.06, 2.06], [1.09, 2.37, 6.49], [4.47, 2.27, 2.54], [0.87, 0.72, 3.49], [4.69, 10.08, 3.23], [0.79, 0.24, 0.64], [6.62, 1.77, 2.34], [0.45, 0.13, 4.82], [6.2, 4.36, 2.88]], "N": [[6.81, 5.54, 5.37], [2.73, 9.05, 4.77], [9.7, 5.66, 9.09], [5.43, 8.01, 6.05], [9.85, 7.6, 1.04], [1.48, 3.47, 9.02], [4.75, 4.0, 10.06], [9.99, 8.4, 8.69], [2.39, 3.14, 1.21]], "Si": [[3.77, 8.62, 6.17], [7.78, 2.73, 6.41], [4.94, 8.49, 2.5], [0.32, 3.86, 5.99], [3.32, 4.61, 0.78], [1.13, 8.51, 7.58], [6.55, 7.37, 4.87], [5.12, 4.85, 5.95], [1.13, 5.12, 8.75], [9.16, 7.26, 9.66], [5.0, 4.28, 8.41]]}}, "density": {"method": "It's an input.", "g_per_cm3": 2.17}, "pressure": {"method": "The static pressure at that density, in r²SCAN+rVV10 by our DFT code.", "known_error": "It was within 1.5 GPa of VASP's in 19 films. It depends on the quench, and isn't a prediction of a deposited film's stress.", "gpa": -3.9}, "thermal_conductivity": {"method": "Calculated by the harmonic theory of Allen and Feldman, in r²SCAN+rVV10 without spin, by our plane-wave PAW DFT code. That relaxed the cell's atoms again at its volume, to 0.003 eV/Å, and found its force constants by perturbation theory, at 500 eV and the k-point (¼, ¼, ¼). They were interpolated to 4×4×4 wavevectors. The long-ranged forces of the Born charges are left out in this cell, where the filled and empty levels at that k-point, which may be a defect's, lie within 0.5 eV, and the levels there are smeared by 0.05 eV. A mode's diffusivity sums its couplings to the others by the heat flux, and we gave that sum's delta function a Gaussian's standard deviation of 2.2 meV, which is four spacings of the lower half of the modes. The modes have Bose–Einstein statistics, and the structure is frozen at every temperature. Anharmonicity, the long free paths of sound waves, any electrons' heat and a film's interfaces are left out.", "known_error": "It failed its check, and can read far too low. For 17 films of silicon nitride, silicon and carbon at room temperature, it gave a median 0.7 of the measured value, and 0.4 to 1.0 for eight in ten. It told them apart no better than one constant does. Hydrogenated silicon came out at a third of the measured value, and a bulk diamond-like carbon at under a tenth. Three carbon films read 0.8 to 1.5 at room temperature, and 0.4 to 0.9 at 100 K.", "cautions": ["Some of these results are doubtful; see the notes after them."], "at_300_k_w_per_m_k": 1.28, "along_x_y_and_z_at_300_k_w_per_m_k": [1.49, 1.01, 1.34], "by_temperature_w_per_m_k": {"100 K": 0.411, "150 K": 0.691, "200 K": 0.933, "250 K": 1.13, "300 K": 1.28, "400 K": 1.5, "500 K": 1.63, "600 K": 1.72}, "notes_on_the_results": {"cautions": ["In this cell, halving or doubling the Gaussian changes the value at 100 K by 12%."]}}, "notes_on_the_results": {"remarks": ["1 of the 6 melts ended with crystallites or stacked layers, and is left out."]}, "run_times": ["r²SCAN+rVV10 relaxation, perturbation theory and Allen–Feldman sums in our DFT code (102 atoms): 431 s on 16 vCPUs (AMD EPYC)."]}